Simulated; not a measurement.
{"series": "Atoms on a site of N, in monolayer ZrNCl", "what_changes": "what is put in", "about": "These values are gathered from the members' own records, and the series may have further members that aren't given here. A pair of members is compared in the methods that have both. The methods disagree on it if two put it in opposite orders, each by more than any stated margin, and it's otherwise too close to tell if one is within that margin. Signs are counted likewise. A percentage is null where the mean size is within the margin. Agreement between methods doesn't show that they're right.", "quantities": [{"quantity": "the neutral defect's formation energy, with every element from its own phase, in eV", "methods_and_checks": ["Plane-wave DFT, of single defects or pairs in free-standing monolayers, in cells of 72 to 252 sites at Γ, with no spin–orbit coupling. Each charge's lowest shape and spin was searched for, and charged cells are corrected to a lone defect. HSE06, r²SCAN+rVV10 and rev-vdW-DF2 are relaxed on their own lattices. The screened hybrid, whose exact exchange follows the sheet's screening, is a single point on HSE06's structure. X_Y is X on a site of Y, v a vacancy, ad an adatom and i an interstitial. The levels missed their lab check, by about 15% of the gap against 12 that were measured on substrates, and ordered those no better than chance. HSE06's type of doping was right in 24 of 26 cases. No formation energy was checked against a measurement."], "members": [{"member": "v_N", "note": "A carrier spreads over the cell, so this value depends on the cell's size. In r²SCAN+rVV10 it moves by +0.24 eV from Γ to the zone's boundary.", "HSE06": 3.24, "r²SCAN+rVV10": 3.48, "rev-vdW-DF2": 3.14}, {"member": "C_N", "HSE06": 4.29, "r²SCAN+rVV10": 4.37, "rev-vdW-DF2": 4.22}, {"member": "O_N", "note": "A carrier spreads over the cell, so this value depends on the cell's size. In r²SCAN+rVV10 it moves by +0.25 eV from Γ to the zone's boundary.", "HSE06": -2.2, "r²SCAN+rVV10": -2.36, "rev-vdW-DF2": -2.42}, {"member": "F_N", "note": "A carrier spreads over the cell, so this value depends on the cell's size. In r²SCAN+rVV10 it moves by +0.51 eV from Γ to the zone's boundary.", "HSE06": -0.86, "r²SCAN+rVV10": -1.16, "rev-vdW-DF2": -1.2}, {"member": "P_N", "HSE06": 4.01, "r²SCAN+rVV10": 4.32, "rev-vdW-DF2": 4.07}, {"member": "Cl_N", "note": "The defect overlaps its images, so this value depends on the cell's size. In r²SCAN+rVV10 it moves by +0.40 eV from Γ to the zone's boundary. In r²SCAN+rVV10 and rev-vdW-DF2 a carrier spreads over the cell, unlike in HSE06. At the charge 0 the same atoms were 0.2 eV lower as another defect, in HSE06, which isn't counted.", "HSE06": 3.78, "r²SCAN+rVV10": 3.48, "rev-vdW-DF2": 3.18}, {"member": "Se_N", "note": "A carrier spreads over the cell, so this value depends on the cell's size. In r²SCAN+rVV10 it moves by +0.21 eV from Γ to the zone's boundary.", "HSE06": 4.15, "r²SCAN+rVV10": 4.35, "rev-vdW-DF2": 4.12}, {"member": "Zr_N", "note": "A carrier spreads over the cell, so this value depends on the cell's size. In r²SCAN+rVV10 it moves by +0.16 eV from Γ to the zone's boundary. At the charge 0 the same atoms were 2.3 eV lower as another defect, in HSE06, which isn't counted.", "HSE06": 8.16, "r²SCAN+rVV10": 8.11, "rev-vdW-DF2": 7.41}, {"member": "Te_N", "note": "A carrier spreads over the cell, so this value depends on the cell's size. In r²SCAN+rVV10 it moves by +0.23 eV from Γ to the zone's boundary. At the charge 0 the same atoms were 1.2 eV lower as another defect, in HSE06, which isn't counted.", "HSE06": 6.36, "r²SCAN+rVV10": 6.74, "rev-vdW-DF2": 6.31}], "agreement": {"margin": 0.1, "all methods": {"on_each_member's_sign": {"agree": 9, "disagree": 0}, "on_each_pair's_order": {"agree": 32, "disagree": 0, "too_close_to_tell": 4}}, "r²SCAN+rVV10 against HSE06": {"on_each_member's_sign": {"agree": 9, "disagree": 0}, "on_each_pair's_order": {"agree": 32, "disagree": 0, "too_close_to_tell": 4}, "mean_difference": 0.0444, "mean_absolute_difference_as_percent_of_the_mean_size": 5.5, "mean_absolute_difference_in_changes_between_members_as_percent_of_their_mean_size": 8.5}, "rev-vdW-DF2 against HSE06": {"on_each_member's_sign": {"agree": 9, "disagree": 0}, "on_each_pair's_order": {"agree": 33, "disagree": 0, "too_close_to_tell": 3}, "mean_difference": -0.233, "mean_absolute_difference_as_percent_of_the_mean_size": 6.0, "mean_absolute_difference_in_changes_between_members_as_percent_of_their_mean_size": 8.7}}}, {"quantity": "the (+1/0) level, in eV above the middle of each method's own gap", "methods_and_checks": ["Plane-wave DFT, of single defects or pairs in free-standing monolayers, in cells of 72 to 252 sites at Γ, with no spin–orbit coupling. Each charge's lowest shape and spin was searched for, and charged cells are corrected to a lone defect. HSE06, r²SCAN+rVV10 and rev-vdW-DF2 are relaxed on their own lattices. The screened hybrid, whose exact exchange follows the sheet's screening, is a single point on HSE06's structure. X_Y is X on a site of Y, v a vacancy, ad an adatom and i an interstitial. The levels missed their lab check, by about 15% of the gap against 12 that were measured on substrates, and ordered those no better than chance. HSE06's type of doping was right in 24 of 26 cases. No formation energy was checked against a measurement."], "members": [{"member": "v_N", "note": "HSE06's gap is 2.89 eV. A carrier spreads over the cell, so this is a shallow, band-like level whose depth is mostly set by the cell's size, above all in the screened hybrid. In r²SCAN+rVV10 it moves by +0.24 eV from Γ to the zone's boundary.", "HSE06": 1.07, "screened hybrid": 1.15, "r²SCAN+rVV10": 0.78, "rev-vdW-DF2": 0.64}, {"member": "C_N", "note": "HSE06's gap is 2.89 eV. In HSE06 the charge 0 is never the lowest (negative U).", "HSE06": 0.14, "screened hybrid": -0.01, "r²SCAN+rVV10": -0.16, "rev-vdW-DF2": -0.07}, {"member": "O_N", "note": "HSE06's gap is 2.89 eV. A carrier spreads over the cell, so this is a shallow, band-like level whose depth is mostly set by the cell's size, above all in the screened hybrid. In r²SCAN+rVV10 it moves by +0.25 eV from Γ to the zone's boundary.", "HSE06": 1.06, "screened hybrid": 1.14, "r²SCAN+rVV10": 0.77, "rev-vdW-DF2": 0.63}, {"member": "F_N", "note": "HSE06's gap is 2.89 eV. A carrier spreads over the cell, so this is a shallow, band-like level whose depth is mostly set by the cell's size, above all in the screened hybrid. In r²SCAN+rVV10 it moves by +0.28 eV from Γ to the zone's boundary.", "HSE06": 1.0, "screened hybrid": 1.07, "r²SCAN+rVV10": 0.71, "rev-vdW-DF2": 0.57}, {"member": "P_N", "note": "HSE06's gap is 2.89 eV. In HSE06 the charge +1 is never the lowest (negative U).", "HSE06": -0.62, "screened hybrid": -0.6, "r²SCAN+rVV10": -0.68, "rev-vdW-DF2": -0.66}, {"member": "Cl_N", "note": "HSE06's gap is 2.89 eV. The defect overlaps its images, so this value depends on the cell's size. In r²SCAN+rVV10 it moves by +0.25 eV from Γ to the zone's boundary. In r²SCAN+rVV10, rev-vdW-DF2 and r²SCAN+rVV10 with spin–orbit coupling a carrier spreads over the cell, unlike in HSE06. At the charge 0 the same atoms were 0.2 eV lower as another defect, in HSE06, which isn't counted.", "HSE06": 0.94, "screened hybrid": 1.02, "r²SCAN+rVV10": 0.66, "rev-vdW-DF2": 0.52}, {"member": "Se_N", "note": "HSE06's gap is 2.89 eV. A carrier spreads over the cell, so this is a shallow, band-like level whose depth is mostly set by the cell's size, above all in the screened hybrid. In r²SCAN+rVV10 it moves by +0.20 eV from Γ to the zone's boundary.", "HSE06": 1.0, "screened hybrid": 1.07, "r²SCAN+rVV10": 0.72, "rev-vdW-DF2": 0.59}, {"member": "Zr_N", "note": "HSE06's gap is 2.89 eV. A carrier spreads over the cell, so this is a shallow, band-like level whose depth is mostly set by the cell's size, above all in the screened hybrid. In r²SCAN+rVV10 it moves by +0.16 eV from Γ to the zone's boundary. At the charge 0 the same atoms were 2.3 eV lower as another defect, in HSE06, which isn't counted.", "HSE06": 1.05, "screened hybrid": 1.13, "r²SCAN+rVV10": 0.78, "rev-vdW-DF2": 0.64}, {"member": "Te_N", "note": "HSE06's gap is 2.89 eV. A carrier spreads over the cell, so this is a shallow, band-like level whose depth is mostly set by the cell's size, above all in the screened hybrid. In r²SCAN+rVV10 it moves by +0.23 eV from Γ to the zone's boundary. At the charge +1 the same atoms were 1.2 eV lower as another defect, in r²SCAN+rVV10's rough search, which isn't counted. At the charge 0 the same atoms were 1.2 eV lower as another defect, in HSE06, which isn't counted.", "HSE06": 1.01, "screened hybrid": 1.08, "r²SCAN+rVV10": 0.72, "rev-vdW-DF2": 0.59}], "agreement": {"margin": 0.1, "all methods": {"on_each_member's_sign": {"agree": 8, "disagree": 1}, "on_each_pair's_order": {"agree": 18, "disagree": 0, "too_close_to_tell": 18}}, "screened hybrid against HSE06": {"on_each_member's_sign": {"agree": 8, "disagree": 0, "too_close_to_tell": 1}, "on_each_pair's_order": {"agree": 18, "disagree": 0, "too_close_to_tell": 18}, "mean_difference": 0.0444, "mean_absolute_difference_as_percent_of_the_mean_size": 8.9, "mean_absolute_difference_in_changes_between_members_as_percent_of_their_mean_size": 11.6}, "r²SCAN+rVV10 against HSE06": {"on_each_member's_sign": {"agree": 8, "disagree": 1}, "on_each_pair's_order": {"agree": 18, "disagree": 0, "too_close_to_tell": 18}, "mean_difference": -0.261, "mean_absolute_difference_as_percent_of_the_mean_size": 29.8, "mean_absolute_difference_in_changes_between_members_as_percent_of_their_mean_size": 10.8}, "rev-vdW-DF2 against HSE06": {"on_each_member's_sign": {"agree": 8, "disagree": 0, "too_close_to_tell": 1}, "on_each_pair's_order": {"agree": 18, "disagree": 0, "too_close_to_tell": 18}, "mean_difference": -0.356, "mean_absolute_difference_as_percent_of_the_mean_size": 40.6, "mean_absolute_difference_in_changes_between_members_as_percent_of_their_mean_size": 23.3}}}, {"quantity": "the (0/-1) level, in eV above the middle of each method's own gap", "methods_and_checks": ["Plane-wave DFT, of single defects or pairs in free-standing monolayers, in cells of 72 to 252 sites at Γ, with no spin–orbit coupling. Each charge's lowest shape and spin was searched for, and charged cells are corrected to a lone defect. HSE06, r²SCAN+rVV10 and rev-vdW-DF2 are relaxed on their own lattices. The screened hybrid, whose exact exchange follows the sheet's screening, is a single point on HSE06's structure. X_Y is X on a site of Y, v a vacancy, ad an adatom and i an interstitial. The levels missed their lab check, by about 15% of the gap against 12 that were measured on substrates, and ordered those no better than chance. HSE06's type of doping was right in 24 of 26 cases. No formation energy was checked against a measurement."], "members": [{"member": "v_N", "note": "No such level was found in or near the gap."}, {"member": "C_N", "note": "HSE06's gap is 2.89 eV. In HSE06 the charge 0 is never the lowest (negative U).", "HSE06": -0.1, "screened hybrid": -0.05, "r²SCAN+rVV10": -0.17, "rev-vdW-DF2": -0.21}, {"member": "O_N", "note": "No such level was found in or near the gap."}, {"member": "F_N", "note": "No such level was found in or near the gap."}, {"member": "P_N", "note": "No such level was found in or near the gap."}, {"member": "Cl_N", "note": "No such level was found in or near the gap."}, {"member": "Se_N", "note": "No such level was found in or near the gap."}, {"member": "Zr_N", "note": "HSE06's gap is 2.89 eV. A carrier spreads over the cell at one of the two charges, so this value depends on the cell's size. In r²SCAN+rVV10 it moves by -0.13 eV from Γ to the zone's boundary. At the charge -1 the carrier is lower when spread over the cell in HSE06 and r²SCAN+rVV10, where a higher state that holds it is counted. At the charge 0 the same atoms were 2.3 eV lower as another defect, in HSE06, which isn't counted.", "HSE06": 1.92, "screened hybrid": 1.96, "r²SCAN+rVV10": 1.86, "rev-vdW-DF2": 1.67}, {"member": "Te_N", "note": "No such level was found in or near the gap."}], "agreement": {"margin": 0.1, "all methods": {"on_each_member's_sign": {"agree": 1, "disagree": 0, "too_close_to_tell": 1}, "on_each_pair's_order": {"agree": 1, "disagree": 0}}, "screened hybrid against HSE06": {"on_each_member's_sign": {"agree": 1, "disagree": 0, "too_close_to_tell": 1}, "on_each_pair's_order": {"agree": 1, "disagree": 0}, "mean_difference": 0.045, "mean_absolute_difference_as_percent_of_the_mean_size": 4.5, "mean_absolute_difference_in_changes_between_members_as_percent_of_their_mean_size": 0.5}, "r²SCAN+rVV10 against HSE06": {"on_each_member's_sign": {"agree": 1, "disagree": 0, "too_close_to_tell": 1}, "on_each_pair's_order": {"agree": 1, "disagree": 0}, "mean_difference": -0.065, "mean_absolute_difference_as_percent_of_the_mean_size": 6.4, "mean_absolute_difference_in_changes_between_members_as_percent_of_their_mean_size": 0.5}, "rev-vdW-DF2 against HSE06": {"on_each_member's_sign": {"agree": 1, "disagree": 0, "too_close_to_tell": 1}, "on_each_pair's_order": {"agree": 1, "disagree": 0}, "mean_difference": -0.18, "mean_absolute_difference_as_percent_of_the_mean_size": 17.8, "mean_absolute_difference_in_changes_between_members_as_percent_of_their_mean_size": 6.9}}}]}